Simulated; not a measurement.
{"formula": "ThHfCo2H6", "space_group": "R-3m", "property": "optical response and colour of a metal", "method": {"name": "r²SCAN", "program": "dft", "known_error": "In our tests on 21 metals, its reflectance near 633 nm missed the measured one by 4 percentage points in the median, but by 19 to 28 in copper, TiN and AuAl₂, and in an earlier test by 38 in VN."}, "notes": ["The spectrum is that of independent particles, without local fields or spin–orbit coupling. The free electrons' damping isn't calculated, but taken as 0.1 eV. The transitions between bands are smeared by 0.1 eV, and their lifetimes, which would smooth peaks and dips, are left out.", "A reflectance is a flat surface's at normal incidence, and the colour is that of its mirror reflection in daylight. They and ε are means over polarisations. The film is free-standing and has that mean ε, and the sunlight is AM1.5G. The sphere is far smaller than the wavelength, and a value for a range is a mean over photon energy.", "These are the figures of the magnetic order that is given, and can change much with that order. The plasma energy and colour can be far off if the moments are false.", "The lowest plasmon is taken as the first energy at which ε₁ rises through zero with an ε₂ under 2, or under 5 if that zero is sharp. The strongest peak of energy loss can lie far higher. Over 8 eV ε₁ often grazes zero, so the plasmon can be many eV wide, and another zero could have counted. Its energy hasn't been tested against measurement.", "The remaining notes are on the crystal's structure and ground state.", "r²SCAN can give a metal moments that are too large, or that the real one lacks, and can choose the wrong order."], "structure": {"cell": {"a": 4.452, "c": 16.109}, "sites": [["Th", "3a", 0, 0, 0], ["Hf", "3b", 0, 0, 0.5], ["Co", "6c", 0, 0, 0.211], ["H", "18h", 0.1612, 0.8388, 0.3981]], "relaxed_in": "r²SCAN", "starting_structure": "a calculated one from the Alexandria database"}, "values": {"unscreened_plasma_energy_of_free_electrons_eV": 2.34, "least_unscreened_plasma_energy_over_polarisations_eV": 2.15, "polarisation_of_plasmon_and_onset": "across c", "lowest_plasmon_eV": 15.46, "interband_onset_eV": null, "reflectance_percent": {"450 nm": 37, "550 nm": 38, "633 nm": 36, "650 nm": 36}, "permittivity_at_633_nm": {"ε1": 10, "ε2": 9.2}, "interband_ε2": {"0.5 eV": 9.9, "0.75 eV": 14, "1 eV": 12, "1.25 eV": 7.7, "1.5 eV": 7.7, "2 eV": 9.3, "3 eV": 11, "5 eV": 7.3}, "colour_CIELAB": {"L*": 68, "a*": -2, "b*": 0, "C*": 2}, "sunlight_absorbed_by_an_opaque_piece_percent": 63, "daylight_through_a_10_nm_film_percent": 38, "width_of_hyperbolic_range_eV": 0.0, "absorption_of_a_small_sphere_in_water_um2_per_um3": {"400 to 700 nm": 11, "700 to 1350 nm": 5.6}, "mean_interband_ε2_from_800_to_2500_nm": 10}, "ground_state": {"method": "r²SCAN", "program": "dft", "energy_above_hull_meV_per_atom": 0, "magnetic_order": "ferromagnetic"}, "notes_on_the_results": {"notes": ["The free electrons' plasma energy is 2.34 eV (2.4 across c and 2.1 along c). The plasmon is given for light polarised across c, where the crystal conducts best. That polarisation's ε₁ first rises through zero at 0.51 eV, but with an ε₂ of 15 that is too damped to count as a plasmon. The lowest zero that is sharp, or has little loss, is the plasmon at 15.46 eV.", "Up to 8 eV, the mean ε₂ of the transitions between bands has local peaks of 14 at 0.8 eV, 11 at 2.9 eV and 7.8 at 5.9 eV. For light polarised across c, the ε₂ of the transitions between bands is already over 1 at 0.3 eV, the lowest energy that is looked at, so no onset is given. A clear window, in which it stays under 1 just above the plasmon, is looked for only where the plasmon lies under 5 eV.", "Between 0.5 and 5 eV, a small sphere of it in water absorbs with its most prominent peak at 1.10 eV, where its cross-section for each volume is 6.2 μm² per μm³ and ε is 5.4 + 7.1i for the polarisation that absorbs most. By 5 eV that cross-section has risen further, to 47. The sphere's plasmon needs ε₁ near −3.5 and a small ε₂.", "From 6.56 eV to 6.69 eV, ε₁ is negative for one polarisation and positive for another, and that is the widest of several such stretches. But to count as hyperbolic it has to be larger in size than ε₂ in both, and no such range is 0.05 eV wide. Within that stretch it comes nearest at 6.60 eV, where ε is −0.09 + 6.6i across c and 1.0 + 4.7i along c."]}, "run_times": {"this_property": ["r²SCAN single point with independent-particle optics (10 atoms, 1,323 k-points, 101 bands, k·p interpolation between the k-points, spin-polarised): 29 s on 16 vCPUs (AMD EPYC)."]}}